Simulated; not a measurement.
{"formula": "Ca2In7Sn2", "space_group": "C2/m", "property": "Bader charges", "method": {"name": "r²SCAN, with Bader's analysis of the density", "program": "our DFT code", "known_error": "In our tests on over 100 crystals, our DFT code's and VASP's mean charges of an element differed by 0.01 e in the median, and by about 0.3 e at most, in perchlorates, where our DFT code's match a calculation with all the electrons."}, "notes": ["A Bader charge is not an oxidation state: in a salt it's usually smaller, and in an alloy it also counts how the atoms share the space.", "Our own script averages the atoms' charges, and gives any maximum of the density on a bond between two like atoms of a non-metal or metalloid to those atoms.", "Electrons between the atoms, as in an electride, count as an atom's unless the density has a maximum there.", "The values leave out spin–orbit coupling.", "The remaining notes are on the crystal's structure and ground state.", "r²SCAN puts grey tin, the reference for Sn, about 0.1 eV per atom too far below white tin, the metal (against the real difference in Mehl et al., arXiv:2010.07168). So a metal's formation energy can be about 0.1 eV too high for each Sn atom, as our fit to measured intermetallics also finds, with a wide scatter. That changes its energy above the hull only where elemental Sn is a competing phase."], "values": {"mean_charges_e": {"Ca": 1.34, "In": -0.16, "Sn": -0.77}, "mean_basin_volumes_Å3": {"Ca": 15.6, "In": 28.3, "Sn": 36.3}}, "structure": {"cell": {"a": 8.927, "b": 9.975, "c": 7.127, "beta": 108.09}, "sites": [["Ca", "4i", 0.2358, 0, 0.5013], ["In", "2a", 0, 0, 0], ["In", "4i", 0.3973, 0, 0.1374], ["In", "8j", 0.1719, 0.2564, 0.1672], ["Sn", "4h", 0, 0.2582, 0.5]], "relaxed_in": "r²SCAN", "starting_structure": "a calculated one from the Alexandria database"}, "ground_state": {"method": "r²SCAN", "program": "our DFT code", "energy_above_hull_meV_per_atom": 86, "magnetic_order": "none"}, "run_times": {"this_property": ["Our DFT code, r²SCAN single point with Bader charges (11 atoms, 288 k-points): 16 s on 16 vCPUs (AMD EPYC)."]}}